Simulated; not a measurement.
{"formula": "Ca2Pd3Au3", "space_group": "Pmmm", "property": "Mössbauer parameters", "of": {"nucleus": "197Au"}, "method": {"name": "r²SCAN", "program": "dft", "known_error": "Those of linear gold(I) were 11 to 38% too small, and those of square-planar gold(III) up to 1.9 mm/s off, most of all where the measured one is near zero."}, "notes": ["Spin–orbit coupling is left out, which can move the gradients at and beside Au. In our tests it moved some heavy elements' by next to nothing, and Bi's in Bi₂Se₃ by over half.", "The line was fitted to shifts from −1.47 to +2.45 mm/s, so one outside that range may be further off."], "structure": {"cell": {"a": 4.167, "b": 4.245, "c": 8.115}, "sites": [["Ca", "2q", 0, 0, 0.2432], ["Pd", "1b", 0.5, 0, 0], ["Pd", "1d", 0.5, 0, 0.5], ["Pd", "1e", 0, 0.5, 0], ["Au", "1g", 0, 0.5, 0.5], ["Au", "2t", 0.5, 0.5, 0.2441]], "relaxed_in": "r²SCAN", "starting_structure": "a calculated one from the Alexandria database"}, "values": {"sites": {"Au1": {"isomer_shift_mm_per_s": null, "quadrupole_splitting_mm_per_s": -1.71, "Vzz_1e21_V_per_m2": -15.9, "asymmetry": 0.32, "Vzz_axis": "along a"}, "Au2": {"isomer_shift_mm_per_s": null, "quadrupole_splitting_mm_per_s": -1.73, "Vzz_1e21_V_per_m2": -16.3, "asymmetry": 0.11, "Vzz_axis": "along c"}}}, "ground_state": {"method": "r²SCAN", "program": "dft", "energy_above_hull_meV_per_atom": 8, "magnetic_order": "none"}, "notes_on_the_results": {"notes": ["The parameters are for atoms at rest. Velocities are for the γ ray of 77.3 keV. The splitting has the sign of eQVzz, for the ground level's tabulated quadrupole moment Q of +547 mb (Stone, IAEA, INDC(NDS)-0833, 2021). A site's number counts its element's sites in the structure's order.", "At Au1 the isomer shift comes out as +2.84 mm/s.", "At Au2 the isomer shift comes out as +2.89 mm/s.", "By Löwdin's projections in the DFT code, Au1's d orbitals hold 9.69 electrons, and dxy + dx²−y² − (dxz + dyz)/2 − dz² is 0.00, with z along the axis of Vzz; Au2's d orbitals hold 9.69 electrons, and dxy + dx²−y² − (dxz + dyz)/2 − dz² is −0.01, with z along the axis of Vzz. These counts move charge from anions to cations, so they compare only between sites with like neighbours, and to about 0.03 electron. A positive imbalance makes Vzz more positive, but uneven p orbitals, which aren't counted, often outweigh it.", "The isomer shift is against a source in Pt, from the density at the nucleus by a straight line that is fitted to the measured shifts of 12 sites. It misses those by nearly a fifth of their range, so the shift isn't given as a value."]}, "run_times": {"this_property": ["r²SCAN single point with electric field gradients (8 atoms, 2,744 k-points): 2.8 min on 4 vCPUs (Intel Xeon).", "r²SCAN single point with electric field gradients on a coarser k-mesh as a check (8 atoms, 1,320 k-points): 89 s on 4 vCPUs (Intel Xeon).", "r²SCAN single point (8 atoms, 630 k-points): 39 s on 4 vCPUs (AMD EPYC).", "Together these used 20 vCPU-minutes."]}}